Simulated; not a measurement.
{"formula": "Li3Ga2", "space_group": "R-3m", "property": "optical response and colour of a metal", "method": {"name": "r²SCAN", "program": "dft", "known_error": "In our tests on 21 metals, its reflectance near 633 nm missed the measured one by 4 percentage points in the median, but by 19 to 28 in copper, TiN and AuAl₂, and in an earlier test by 38 in VN."}, "notes": ["The spectrum is that of independent particles, without local fields or spin–orbit coupling. The free electrons' damping isn't calculated, but taken as 0.1 eV. The transitions between bands are smeared by 0.1 eV, and their lifetimes, which would smooth peaks and dips, are left out.", "A reflectance is a flat surface's at normal incidence, and the colour is that of its mirror reflection in daylight. They and ε are means over polarisations. The film is free-standing and has that mean ε, and the sunlight is AM1.5G. The sphere is far smaller than the wavelength, and a value for a range is a mean over photon energy.", "The lowest plasmon is taken as the first energy at which ε₁ rises through zero with an ε₂ under 2, or under 5 if that zero is sharp. The strongest peak of energy loss can lie far higher."], "structure": {"cell": {"a": 4.321, "c": 13.802}, "sites": [["Li", "3a", 0, 0, 0], ["Li", "6c", 0, 0, 0.4039], ["Ga", "6c", 0, 0, 0.199]], "relaxed_in": "r²SCAN", "starting_structure": "a measured one from the Crystallography Open Database"}, "values": {"unscreened_plasma_energy_of_free_electrons_eV": 5.72, "least_unscreened_plasma_energy_over_polarisations_eV": 5.33, "polarisation_of_plasmon_and_onset": "none, as they are those of the mean ε", "lowest_plasmon_eV": 1.38, "interband_onset_eV": null, "width_of_clear_window_above_plasmon_eV": 0.0, "reflectance_percent": {"450 nm": 52, "550 nm": 48, "633 nm": 43, "650 nm": 42}, "permittivity_at_633_nm": {"ε1": 12, "ε2": 16}, "interband_ε2": {"0.5 eV": 12, "0.75 eV": 4.3, "1 eV": 2.3, "1.25 eV": 1.7, "1.5 eV": 2.5, "2 eV": 17, "3 eV": 20, "5 eV": 4.6}, "colour_CIELAB": {"L*": 74, "a*": 0, "b*": -5, "C*": 5}, "sunlight_absorbed_by_an_opaque_piece_percent": 45, "daylight_through_a_10_nm_film_percent": 23, "width_of_hyperbolic_range_eV": 0.0, "absorption_of_a_small_sphere_in_water_um2_per_um3": {"400 to 700 nm": 9.6, "700 to 1350 nm": 12}, "mean_interband_ε2_from_800_to_2500_nm": 3.5}, "ground_state": {"method": "r²SCAN", "program": "dft", "energy_above_hull_meV_per_atom": 0, "magnetic_order": "none"}, "notes_on_the_results": {"notes": ["The free electrons' plasma energy is 5.72 eV (5.9 across c and 5.3 along c). With the transitions between bands, the lowest plasmon lies at 1.38 eV, where the mean ε₁ rises through zero and ε₂, with the free electrons' part, is 3.1. With such a loss a zero counts only if its width is under a fifth of its energy, and this one's width is 0.15 eV, which depends on the assumed damping. By axis, the lowest plasmons are: 1.35 eV across c and 1.48 eV along c.", "Up to 8 eV, the mean ε₂ of the transitions between bands has local peaks of 21 at 2.9 eV and 20 at 3.6 eV. It is already over 1 at 0.3 eV, the lowest energy that is looked at, so no onset is given. It is over 1 at the plasmon, so no clear window, in which it would stay under 1, opens there.", "At 633 nm, by axis, ε is 13 + 22i across c and 9.2 + 5.3i along c. Depending on the polarisation, it reflects 50% across c and 30% along c, a contrast of 20 points.", "Between 0.5 and 5 eV, a small sphere of it in water absorbs with its most prominent peak at 1.32 eV, where its cross-section for each volume is 39 μm² per μm³ and ε is −4.3 + 2.1i for the polarisation that absorbs most. By 5 eV that cross-section has risen further, to 69. The sphere's plasmon needs ε₁ near −3.5 and a small ε₂.", "From 2.76 eV to 3.75 eV, ε₁ is negative for one polarisation and positive for another, and that is the widest of several such stretches. But to count as hyperbolic it has to be larger in size than ε₂ in both, and no such range is 0.05 eV wide. Within that stretch it comes nearest at 3.24 eV, where ε is −4.7 + 19i across c and 4.1 + 15i along c."]}, "run_times": {"this_property": ["r²SCAN single point with independent-particle optics (5 atoms, 800 k-points, 24 empty bands): 3.2 min on 4 vCPUs (AMD EPYC)."]}}